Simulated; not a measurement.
{"film": "amorphous Zn₂SiO₄", "guest": "Os", "charge": "+3", "method": "Plane-wave PAW DFT in our DFT code, at Γ, in fixed periodic cells with one added atom of the guest. Many starts were proposed by a learned potential, and r²SCAN found every structure here, with a cutoff of 330 eV, coarse grids and a held total spin. Energies are single points at those structures, with a free spin and the program's search for lower electronic states, in r²SCAN, r²SCAN+rVV10 and PBEsol at 570 eV, and in HSE06 and DD-PBE0 at 510 eV. (The cutoffs are smooth, and the program's warnings quote their upper ends, 10% higher.) Another method may prefer another site, spin or path than r²SCAN's. DD-PBE0 is PBE0 with 1/ε∞ of exact exchange, here 0.32. A full shell with a wide gap was tested for a magnetic state only in r²SCAN. There is no spin–orbit coupling, and no thermal or zero-point term. A cell's highest filled and lowest empty Kohn–Sham levels are given where they lie at the guest, shifted for its images, which can put them outside the gap.", "cells": "The film is modelled by 5 periodic cells, with no surface, which were chosen from 8 for a low energy and a wide gap. They were quenched from the melt, with springs to keep hot anions from pairing: 5 by the learned potential NEP89, under 1 GPa, at a median of about 8 K/ps. The learned potential PET-MAD-S 1.6 then annealed each briefly and kept whichever of 320 or more local disturbances lowered it, and r²SCAN+rVV10 relaxed it to zero stress. This record uses 2 of them.", "check_against_measurements": "This film and charge haven't been checked. In the method's main check, which it missed, singly charged ions' barriers in SiO₂ and As₂Se₃ were about a quarter too low. Six looser comparisons were from 56% too low to 31% too high, and four disputed or doubtful measurements were missed by factors of 2 to 9.", "known_errors": "Cells' barriers scatter by a median 21% of their mean. A missed chain leaves a barrier too high, and a missed site too low. Searched twice as hard from another seed, 11 barriers under 2.8 eV moved by a mean of 7% (37% at worst). Higher ones are usually too high: 11 moved by a mean of 12% (39% at worst), mostly downwards. The RPA, at r²SCAN's structures, differed from 113 full shells' barriers by a mean of 4%, and VASP's r²SCAN from 14 barriers by 1%. In cells four times as large, 9 barriers at charge +1 moved by a mean of 1.4%, and 3 other saddles weren't found again. Real films have rarer and deeper traps, and other defects, than a few small cells do.", "film_alone": {"atoms_in_a_cell": {"O": 64, "Si": 16, "Zn": 32}, "density_g_per_cm3": 4.56, "r²SCAN_permittivity_at_Γ_as_a_median_of_three_cells": {"static": 9.92, "optical": 3.15}, "gap_at_Γ_eV": {"r²SCAN": 2.85, "r²SCAN+rVV10": 2.79, "PBEsol": 2.27, "HSE06": 4.15, "DD-PBE0": 5.62}}, "definitions": "A cell's barrier is the highest top on the lowest chain of hops found that takes the guest from its lowest site to a site at least 10 Å away, and counts from the lowest site. The search, in r²SCAN, pulled the guest from the low sites in many directions, ran elastic bands between some of them, converged the saddles that mattered, and relaxed to both sides of each. The other methods were run only at the first site and r²SCAN's one or two highest tops, so they can miss their own highest. It's that atom's own barrier, with no field and no other defect. The charge is the whole cell's, and the barrier has no correction for its images. The film's strain energy is that of its atoms as they stand, with the guest taken away, over the untouched film. Its lasting change compares the last site with the first, each emptied and relaxed. Two of the film's atoms count as bonded up to 0.33 Å over their covalent radii's sum, unless both are Si, Ge, B or P and they share two or more N, O or C neighbours. A bond is listed as broken or made only if their distance also changes by over 0.5 Å, and a metal's contacts with metals, Si or Ge aren't listed.", "this_charge's_mean_energy_over_the_stablest_at_mid-gap_eV": {"HSE06": 0.0}, "methods_spread_percent_of_r²SCAN's": 16, "methods_agree_on_the_cells'_order": true, "rates": {"about": "log₁₀ of the rate a second of such a move, from each method's mean barrier, with an assumed prefactor of 10¹³ a second, no field, and the film and the charge unchanged. An error of 0.2 eV is 1.5 powers of ten at 400 °C.", "100 °C": {"r²SCAN": -36.3, "r²SCAN+rVV10": -36.0, "PBEsol": -35.9, "HSE06": -41.2, "DD-PBE0": -43.9, "r²SCAN's_slowest_and_fastest_cells": [-41.9, -30.8]}, "400 °C": {"r²SCAN": -14.3, "r²SCAN+rVV10": -14.2, "PBEsol": -14.1, "HSE06": -17.0, "DD-PBE0": -18.5, "r²SCAN's_slowest_and_fastest_cells": [-17.4, -11.3]}}, "doubts": ["Some of these results are doubtful; see the notes after them."], "notes_on_the_results": {"doubts": ["The search in cell 1 was still finding lower chains or sites near its end.", "The highest top in cell 2 is the highest point of a pull or a band, as no saddle converged, so it's rough, and more often too high than too low."]}, "run_times": ["further relaxations at one charge, in r²SCAN at the searches' cutoff, in our DFT code, 2 runs (113 atoms): 227 to 279 s each on one H100.", "a stretch of the search for hops, in r²SCAN at the searches' cutoff, in our DFT code, 5 runs (113 atoms): 1,238 to 3,990 s each on one H100.", "searches for saddles and their ends with a learned potential, and not DFT, 4 runs (113 atoms): 377 to 762 s each on one shared H100.", "bands that could complete a lower chain, in r²SCAN at the searches' cutoff, in our DFT code (113 atoms): 199 s on one H100.", "single points in r²SCAN, with the search for lower states, in our DFT code, 8 runs (112 to 113 atoms): 146 to 1,253 s each on 8 vCPUs (AMD EPYC 9755).", "single points in r²SCAN, then r²SCAN+rVV10, then PBEsol, with the search for lower states, in our DFT code, 6 runs (113 atoms): 311 to 556 s each on 8 vCPUs (AMD EPYC 9755).", "single points in HSE06, then DD-PBE0, with the search for lower states, in our DFT code, 6 runs (113 atoms): 38 to 63 s each on one H100.", "relaxations of the film with the guest taken out, in r²SCAN at the searches' cutoff, in our DFT code, 2 runs (112 atoms): 359 to 653 s each on 4 vCPUs (AMD EPYC 9755)."]}